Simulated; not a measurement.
{"formula": "Y6IrSn2", "space_group": "P-62m", "property": "orbital make-up of the electronic states", "method": {"name": "r²SCAN, with Löwdin's projections of the states", "program": "our DFT code", "known_error": "In our tests on 61 crystals, our DFT code and VASP agreed within 0.05 eV on a centre and 1 point on a share nine times in ten, but another choice of orbitals often changes a share by 10 to 60% of itself, and typically moves a centre by 0.1 eV, or by 0.3 for an early metal's d and 0.7 for a metal's p."}, "notes": ["Our DFT code projects the states on free atoms' orbitals, made orthogonal by Löwdin's method, and our own script averages over energy, so counts and shares are approximate.", "A shell's centre is the mean energy of the middle 80% of its filled states, over all its element's atoms, and its marks are the means around their 10% and 90% points. Its count includes its share of the bonds, so a formally empty shell has one too.", "Energies are from the Fermi level, and states are counted down to −12 eV, or −17 for Y 4d, Sn 5s and Sn 5p. A shell may have gaps between its marks, so its centre is a mean and needn't be a level. Weight in a distant band can pull a mark far out, and the centre too.", "Densities of states are of both spins, and are converged to about 5%, except beside narrow peaks and in dips. Those at the Fermi level are averaged over about 0.1 eV, so beside a steep edge they take in its tail.", "The rest of the states lies in shells that aren't named, such as most elements' outer s, or in no orbital, as between the atoms. Most metals' empty p shells aren't projected on, so their neighbours' counts and shares take in part of that weight.", "The d shell of Y is wide enough to take in part of the neighbours' states, so its weight in the filled states and at the Fermi level can be too high.", "These states are calculated without spin–orbit coupling, which would split Ir 5d and Sn 5p.", "The remaining notes are on the crystal's structure and ground state.", "r²SCAN can give a metal moments that are too large, or that the real one lacks, and can choose the wrong order."], "structure": {"cell": {"a": 8.199, "c": 4.279}, "sites": [["Y", "3f", 0.3995, 0, 0], ["Y", "3g", 0.7585, 0, 0.5], ["Ir", "1a", 0, 0, 0], ["Sn", "2d", "1/3", "2/3", 0.5]], "relaxed_in": "r²SCAN", "starting_structure": "a calculated one from the Alexandria database"}, "values": {"filled_shells": {"Y 4d": {"electrons_per_atom": 2.0, "centre_eV": -1.71, "lower_mark_eV": -4.3, "upper_mark_eV": -0.3}, "Ir 5d": {"electrons_per_atom": 8.0, "centre_eV": -2.67, "lower_mark_eV": -3.2, "upper_mark_eV": -2.0}, "Sn 5s": {"electrons_per_atom": 1.4, "centre_eV": -7.45, "lower_mark_eV": -8.0, "upper_mark_eV": -5.8}, "Sn 5p": {"electrons_per_atom": 3.3, "centre_eV": -2.05, "lower_mark_eV": -3.4, "upper_mark_eV": -0.7}}, "states_at_the_fermi_level_per_eV_per_atom": 0.76, "mean_states_per_eV_per_atom_in_ranges_from_the_fermi_level": {"−1.5 to 0 eV": 0.67, "−0.3 to 0 eV": 0.63, "0 to 0.3 eV": 0.75, "0 to 1.5 eV": 0.88}, "shares_at_the_fermi_level_percent": {"Y 4d": 75, "Sn 5p": 7, "Ir 5d": 6, "Sn 5s": 1, "the rest": 11}, "states_at_the_fermi_level_per_eV_per_atom_of_its_element": {"Y 4d": 0.85, "Ir 5d": 0.44, "Sn 5s": 0.018, "Sn 5p": 0.22}}, "ground_state": {"method": "r²SCAN", "program": "our DFT code", "energy_above_hull_meV_per_atom": 46, "magnetic_order": "ferromagnetic", "kind_of_order_is_decided_in_this_method": false}, "notes_on_the_results": {"notes": ["Within 1.5 eV of the Fermi level the density of states, per eV and atom and averaged over about 0.1 eV, is highest (1.31) at +0.60 eV. It stays above half of that from +0.33 to +1.28 eV. Within 1.5 eV of the Fermi level it is lowest (0.27) at −1.25 eV."]}, "run_times": {"this_property": ["Our DFT code, r²SCAN single point with density of states (9 atoms, 200 k-points, 1,500-point k-mesh for the density of states, spin-polarised): 62 s on 16 vCPUs (AMD EPYC)."]}}